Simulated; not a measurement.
{"formula": "Bi2CoPd3O8", "space_group": "P-1", "property": "band gap", "method": {"name": "HSE06, without phonons or spin–orbit coupling", "program": "dft", "known_error": "In our tests HSE06 closed several narrow gaps, of up to 0.3 eV, and an optical one of 0.75 eV. A zero can also be false where the real crystal has a lower symmetry."}, "notes": ["No moments were allowed, so a gap that needs them would be missed.", "The calculation keeps the crystal's symmetry, so it could miss a gap that needs orbitals or charges to order, or atoms to pair."], "caution": "The crystal's structure or ground state is in some doubt; see the notes after the results.", "structure": {"cell": {"a": 5.433, "b": 5.915, "c": 6.503, "alpha": 114.77, "beta": 96.78, "gamma": 109.14}, "sites": [["Bi", "2i", 0.3623, 0.7546, 0.6592], ["Co", "1a", 0, 0, 0], ["Pd", "1b", 0, 0, 0.5], ["Pd", "1c", 0, 0.5, 0], ["Pd", "1e", 0.5, 0.5, 0], ["O", "2i", 0.0213, 0.3534, 0.231], ["O", "2i", 0.1376, 0.903, 0.2199], ["O", "2i", 0.3405, 0.358, 0.6514], ["O", "2i", 0.3644, 0.1445, 0.9942]], "relaxed_in": "r²SCAN+U (U = 2.3 eV on Co)", "starting_structure": "a guess, made by putting other elements into another crystal's structure, and relaxing or resizing it with learned potentials"}, "values": {"band_gap_eV": 0.0, "band_gap_with_spin_orbit_eV": null}, "ground_state": {"method": "r²SCAN+U", "program": "dft", "energy_above_hull_meV_per_atom": 0, "band_gap_eV": 0.0, "band_gap_with_spin_orbit_eV": 0.0, "magnetic_order": "none"}, "notes_on_the_results": {"notes": ["HSE06 with spin–orbit coupling wasn't run.", "The remaining notes are on the crystal's structure and ground state.", "The ground state's Fermi level lies about 0.8 eV below a gap of about 0.5 eV, with 1 hole between them for every 14 atoms.", "The crystal comes out as a metal with its U, which suits insulators: a U favours moments, and an order of charges or orbitals that would open a gap can be missed."]}, "run_times": {"this_property": ["HSE06 single point, 2 runs (14 atoms, 100 k-points): 39 to 40 s each on 16 vCPUs (AMD EPYC)."]}}